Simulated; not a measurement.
{"formula": "YSc5N6", "space_group": "C2/m", "property": "point defect", "of": {"defect": "Y vacancy"}, "method": {"name": "HSE06 supercell at one k-point, with the atoms held where r²SCAN left them after a search in PBEsol, and corrected for its size, with a higher spin's energy counted from its closed shell's by a second code", "program": "VASP 6.6.1, with our DFT code for the band gap and the permittivities, our DFT code for the step to the valence-band top, our DFT code for the energy of a higher spin against its closed shell, and pydefect 0.10.1 for the correction", "known_error": "This sort of defect wasn't checked systematically, but donors' levels deeper than 0.1 eV were 0.3 eV from measured ones on average, and anion vacancies' 0.5 eV. Any check of this hybrid's levels against measurement, here or in the notes, used r²SCAN's step from the supercell's highest filled level to the valence-band top. None was repeated with the hybrid's own step, which is used here. That step is calculated in our DFT code, and is taken to be the same in VASP. None of those checks against measurement had a state whose energy was counted from its closed shell's by a second code, as one is here."}, "notes": ["Charges from +3 to −3 were calculated, in a supercell of 72 atoms whose images lie 9.7 Å apart. There, at one mean-value k-point, away from Γ, VASP relaxed 33 defect structures with PBEsol, and then, with r²SCAN, the best at each charge that the defect held. A relaxation stops, often at its first step in the second functional, once it is predicted to gain under 4 meV more in the first or 8 meV in the second, and that gain is counted. One that runs out of steps may have up to 50 meV left. The size correction (after Kumagai and Oba) uses a static permittivity of 61 to 68 by axis.", "At a charge of −1 or above, the vacancy's holes can bond the anions around it in many ways. So further starting structures brought those anions together, or moved one towards the empty site. The most promising new structures, if any, were also relaxed in r²SCAN, and count where it finds them clearly lower. A still lower one isn't ruled out.", "Only the nearest neighbours are listed, so longer bonds may be left out."], "caution": "Some of these results are doubtful; see the notes after them.", "values": {"host_band_gap_eV": 0.95, "stable_charges": [3, -3], "transition_levels": [{"charges": "+3/-3", "above_valence_band_eV": 0.32, "below_conduction_band_eV": 0.64}]}, "structure": {"cell": {"a": 5.6, "b": 9.701, "c": 5.595, "beta": 109.46}, "sites": [["Y", "2a", 0, 0, 0], ["Sc", "2d", 0, 0.5, 0.5], ["Sc", "4g", 0, 0.3337, 0], ["Sc", "4h", 0, 0.1689, 0.5], ["N", "4i", 0.2582, 0, 0.7446], ["N", "8j", 0.2434, 0.3284, 0.7453]], "relaxed_in": "r²SCAN", "starting_structure": "a calculated one from the Alexandria database"}, "ground_state": {"method": "r²SCAN", "program": "our DFT code", "energy_above_hull_meV_per_atom": 39, "magnetic_order": "none"}, "notes_on_the_results": {"notes": ["VASP then ran HSE06 on six of the defect's structures and on the perfect cell, with the atoms held. Those are the states that were stable in r²SCAN or might become so, and the hybrid hasn't tested any other charge. The valence-band top is the perfect cell's highest level, moved by HSE06's own step from its k-point to the true top, and the gap of 1.0 eV is HSE06's by our DFT code. The step from the perfect cell's highest filled level to the valence-band top is 0.50 eV, by two HSE06 runs in our DFT code on r²SCAN's structures: the perfect supercell at its one k-point, and the crystal's own cell on a k-mesh. Having only one k-point shifts that level, usually downwards through the exact exchange, and counting the step from it cancels that error.", "A hybrid can put a charge's structures and spins in another order than r²SCAN does, and tends to favour bonds between anions. So any other one that r²SCAN had relaxed was to be repeated too, if by r²SCAN's differences of energy it would come within 0.2 eV of being stable in HSE06, or within 0.8 eV where it has more such bonds than r²SCAN's choice. That added one run, at a charge of +2, but that changes none of the stable states.", "As the Fermi level rises through the gap, the defect's charge goes from +3 to −3. (+3/−3) lies 0.32 eV above the valence-band top and 0.64 eV below the conduction-band bottom. It takes more than one electron at once (negative U), and there the charge +2 lies 0.47 eV higher, +1 lies 0.76 eV higher, 0 lies 0.93 eV higher by a hydrogen-like estimate, −1 lies 0.61 eV higher by a hydrogen-like estimate and −2 lies 0.30 eV higher by a hydrogen-like estimate.", "Counting from the valence-band top, the study from r²SCAN's energies, in the same gap, has (+3/−3) at 0.23 eV.", "At a charge of −3, its 6 nearest N (at first 2.35 Å away) move about 0.1 Å outwards. At a charge of +3, one N atom nearby moves 2.1 Å, and then has 2 N at 1.34 Å.", "Where a closed shell's last filled and first empty orbitals lay close in energy and were at least partly localised, our DFT code relaxed it in r²SCAN both without spin and as a triplet. For the charge of +1, where they lay 0.44 eV apart, the triplet was then relaxed in VASP too, and there it lies 0.21 eV lower than the closed shell, and so takes its place. Our DFT code then ran HSE06 on both spins, each held at its own structure in r²SCAN. The higher spin's energy is VASP's for the closed shell plus our DFT code's difference, and its atoms' spins are our DFT code's, by Hirshfeld's partition. In HSE06 the triplet at +1 is 0.27 eV lower than the closed shell, and takes its place. No state with opposed spins and no net moment was sought.", "At a charge of +3, HSE06 leaves a force of 1.0 eV/Å, net of any in the perfect cell, on an atom, so that state might gain up to some tenths of an eV by relaxing.", "The remaining notes are on the crystal's structure and ground state.", "In r²SCAN, a gap as narrow as this crystal's is often half the real one, or less."]}, "run_times": {"this_property": ["Our DFT code, r²SCAN single point (12 atoms, 4×4×4 k-mesh): 7 s on 4 vCPUs (Intel Xeon 6975P-C).", "Our DFT code, HSE06 single point with band energies (12 atoms, 5×5×5 k-mesh, bands at 2 k-points): 1.9 min on 16 vCPUs (Intel Xeon).", "Our DFT code, r²SCAN single point with band energies (12 atoms, 135 k-points, bands at 4 k-points): 12 s on 4 vCPUs (Intel Xeon 6975P-C).", "Our DFT code, r²SCAN DFPT Γ-point phonons, permittivity and Born charges with their ground state (12 atoms, 180 k-points, 8×8×8 k-mesh for the density and further k-points of its own for the field's response): 1.9 min on 16 vCPUs (AMD EPYC).", "pydefect, finite-size charge corrections, 48 runs: 1 to 5 s each on 4 vCPUs, summing to 2.0 min.", "Our DFT code, r²SCAN relaxation of a supercell's atoms, to compare its spins, 2 runs (71 atoms, 1 k-point): 2.5 min (3 steps) and 5.9 min (spin-polarised, 5 steps) on 4 vCPUs (Intel Xeon).", "Our DFT code, HSE06 single point of a supercell, to compare its spins, 2 runs (71 atoms, 1 k-point): 3.0 min and 5.4 min (spin-polarised) on 4 vCPUs (Intel Xeon).", "Our DFT code, HSE06 single point of the perfect supercell for the step to the valence-band top (72 atoms, 1 k-point): 68 s on 16 vCPUs (Intel Xeon).", "Our DFT code, HSE06 single point with band edges for the step to the valence-band top (12 atoms, 150 k-points): 1.7 min on 16 vCPUs (Intel Xeon).", "Its runs, timed or not, include those on the perfect crystal, and the semilocal search for the defect's structures."]}}